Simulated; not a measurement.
{"material": "amorphous SiO₂/largely crystalline HfO₂ with an oxide layer of 75% Li and 25% Ta", "family": "dipole layers between amorphous silica and largely crystalline hafnia", "design": {"dopant": "Ta", "codopant": "Li", "share": 75}, "added_cations_1e14_per_cm2": {"Li": 5.44, "Ta": 1.81}, "method": "Learned potentials made this structure. NEP89 quenched the two films, and PET-MAD relaxed them, and then, with every mass set to 25 u, melted the middle of the stack at 5000 K, held it at 3200 K for 4.5 ps, cooled it to 1400 K in 9 ps and then to 100 K, and relaxed it. r²SCAN at 500 eV (PAW, Γ point, dipole correction) then relaxed it for up to 12 steps, towards 0.12 eV/Å. Atoms tagged 0 stayed where the potentials put them, and those tagged 2 moved as one body. The undoped stacks' and crystalline oxides' values were calculated beforehand in the DFT code, with the same PAW files. A threshold shift is the vacuum step of a blank, which is the same stack with a layer of HfO₂, less this stack's.", "check_against_measurements": "This method missed its check: for six elements, differences between mean shifts were 0.32 V off, where 0.25 was allowed and predicting no change gives 0.44. That supports a large change's direction, and not its size. The other quantities are unchecked. No measured shift was compared for Li.", "limits": "There is no silicon channel, gate metal or fixed charge, and the layer was put at the interface by hand. The potentials have no explicit long-range electrostatics. PET-MAD's energies favour large dipoles more than r²SCAN's do, so it probably exaggerates differences between layers. The slab's free faces can set its gap. The melt's height is fixed by an assumed volume for each oxide, which the added thickness mostly repeats.", "note": "This is one small glass. Its step scatters from glass to glass by 0.6 to 1.2 V, depending on the layer, so only the mean of many is a prediction. A state's shares are as the DFT code divides it among the atoms, and another division would give other shares.", "zero_of_the_shifts": "The blank only adds HfO₂ to HfO₂, which should shift nothing, yet its vacuum step lies 0.26 ± 0.05 V from that of the stack with no layer, for an unknown cause. So the zero of these shifts is unsure by about that much, and those from the blank were mostly more negative than the measured ones.", "threshold_shift_of_all_cells_V": {"mean": -0.899, "standard_error": 0.077, "cells": 127, "mean_from_the_stack_with_no_layer": -0.644}, "r2SCAN": {"vacuum_step_hafnia_less_silica_eV": -1.28, "slab_gap_eV": 3.755, "highest_filled_state_shares": {"O": 0.93, "Si": 0.05, "Hf": 0.0, "Li": 0.02, "Ta": 0.0}, "lowest_empty_state_shares": {"O": 0.39, "Si": 0.0, "Hf": 0.61, "Li": 0.0, "Ta": 0.0}, "threshold_shift_V": 0.264, "largest_force_left_eV_per_angstrom": 0.14, "dopants": {"Li": {"effective_coordination_number": 2.81, "oxygen_bond_angstrom": 1.932, "share_of_its_oxygens_on_Si": 0.8, "share_of_its_oxygens_on_Hf": 0.47}, "Ta": {"effective_coordination_number": 4.66, "oxygen_bond_angstrom": 1.931, "share_of_its_oxygens_on_Si": 0.4, "share_of_its_oxygens_on_Hf": 0.6}}, "Si_O_Si_bridges": 41, "oxygens_on_one_Si": 14, "O_O_bonds": 0}, "structure_from_the_learned_potentials": {"cell_angstrom": [10.5, 10.5, 28.0], "elements": "O Si O O O Si Si Si Si O O Si O O O O Si O O O O O O Si O Si O O O O O Si O O O O Si O O Si O O Si O Si Si O O O Si Si Si Si O Si Si O Si O O O Si Si O O O O O O O O O O Hf O O O Hf Hf Hf O O O Hf O O O O Hf Hf Hf Hf O Hf Hf O O O O O Hf Hf O O O Hf Hf Hf O O O O O O O Hf O O O O O O O Hf O O Hf Hf Hf O O Hf O O O O Hf O O O O O O Hf Li O O O Li O O Li Li Li Ta O Ta Li O O", "tags": "1001110111111100000110001101011101111010101110000101000111010000011100012222111221212111111121221122212122212222111211122112121221112211221122121111111111111111", "positions_angstrom": [[2.88, 10.116, 11.84], [4.524, 10.298, 5.747], [1.972, 4.996, 6.293], [3.153, 0.244, 9.364], [0.156, 4.234, 11.116], [3.216, 2.174, 15.074], [3.104, 3.962, 6.863], [8.644, 6.141, 14.165], [3.946, 10.493, 13.003], [0.691, 8.83, 10.132], [5.759, 7.321, 11.814], [10.278, 10.038, 10.78], [0.859, 9.515, 14.321], [5.284, 0.551, 12.253], [4.598, 0.019, 7.385], [3.506, 0.895, 5.084], [0.924, 6.164, 6.758], [7.426, 4.479, 6.14], [9.435, 8.549, 8.457], [9.016, 5.701, 12.598], [4.121, 9.209, 13.896], [1.912, 10.171, 6.688], [0.801, 6.593, 8.327], [9.848, 1.529, 6.091], [7.062, 6.432, 13.982], [4.769, 7.443, 10.561], [3.828, 8.836, 5.523], [9.718, 9.487, 12.21], [4.62, 3.964, 6.196], [4.946, 3.039, 12.802], [4.741, 3.953, 10.444], [10.469, 7.626, 9.297], [3.237, 8.404, 8.041], [3.222, 1.24, 13.776], [3.611, 6.464, 13.69], [2.857, 4.583, 12.118], [2.469, 0.7, 10.74], [7.57, 10.186, 7.34], [7.121, 2.433, 11.359], [2.565, 8.672, 6.567], [9.14, 5.029, 15.161], [9.697, 3.078, 6.498], [6.177, 1.928, 12.495], [3.266, 7.09, 11.109], [2.722, 6.191, 12.375], [2.15, 1.126, 5.966], [9.974, 0.565, 7.404], [9.91, 5.659, 6.374], [6.497, 2.114, 6.727], [3.853, 3.418, 11.672], [7.138, 0.727, 6.156], [9.899, 9.058, 13.778], [8.919, 4.444, 6.846], [8.658, 4.427, 8.464], [4.135, 9.626, 8.67], [4.75, 4.803, 9.103], [5.012, 8.892, 9.8], [10.348, 5.68, 11.667], [6.092, 4.233, 8.342], [0.821, 0.802, 10.803], [2.488, 2.455, 6.862], [8.942, 10.105, 8.222], [6.124, 3.7, 6.799], [1.508, 7.546, 6.084], [8.492, 1.073, 5.312], [5.067, 6.347, 9.391], [9.041, 0.044, 9.809], [9.843, 6.621, 10.39], [3.309, 4.565, 8.328], [6.03, 0.002, 5.211], [0.724, 1.404, 5.234], [2.88, 2.22, 11.138], [3.637, 2.835, 21.099], [5.388, 3.952, 21.38], [0.141, 5.362, 20.898], [5.381, 5.323, 22.849], [1.877, 9.621, 19.188], [7.228, 0.159, 18.663], [7.217, 5.485, 18.832], [7.14, 1.369, 22.489], [7.138, 0.112, 20.907], [8.803, 1.512, 18.668], [1.886, 0.073, 22.861], [5.385, 2.898, 17.473], [7.135, 8.086, 21.09], [5.394, 9.456, 19.254], [3.499, 2.197, 18.178], [8.745, 6.637, 18.615], [1.834, 8.649, 17.406], [3.833, 0.377, 18.853], [10.447, 5.62, 18.717], [1.951, 3.281, 17.407], [3.626, 5.363, 20.898], [8.784, 3.053, 17.354], [8.891, 3.951, 21.383], [8.884, 5.326, 22.85], [4.677, 2.202, 15.737], [2.451, 3.611, 15.225], [8.893, 0.073, 22.86], [5.388, 0.074, 22.863], [5.385, 9.204, 21.39], [3.849, 5.595, 18.798], [3.634, 0.111, 20.906], [3.341, 7.35, 17.99], [0.14, 2.836, 21.1], [3.631, 6.614, 22.483], [1.888, 3.953, 21.386], [10.475, 0.32, 18.811], [0.139, 0.114, 20.902], [0.134, 8.088, 21.093], [5.391, 2.516, 22.909], [1.88, 7.766, 22.913], [8.872, 4.123, 19.236], [5.118, 7.181, 15.828], [5.64, 1.428, 18.887], [3.639, 1.366, 22.489], [5.676, 6.734, 18.638], [5.382, 4.2, 19.282], [0.373, 10.012, 16.997], [1.89, 2.516, 22.917], [5.386, 7.764, 22.911], [9.4, 7.633, 14.26], [9.756, 2.006, 15.96], [7.133, 6.616, 22.479], [0.077, 4.2, 17.267], [7.13, 5.362, 20.894], [5.375, 7.629, 13.92], [8.886, 9.204, 21.386], [0.14, 1.365, 22.49], [2.077, 1.378, 16.034], [1.101, 6.415, 12.448], [5.174, 8.276, 17.402], [7.142, 2.837, 21.096], [8.881, 7.766, 22.91], [6.609, 9.312, 14.365], [1.965, 4.61, 19.095], [1.884, 9.204, 21.387], [3.633, 8.087, 21.099], [3.682, 9.741, 17.185], [3.867, 4.494, 17.164], [1.884, 5.324, 22.86], [8.889, 2.516, 22.916], [8.85, 9.537, 19.286], [0.134, 6.618, 22.483], [7.583, 3.362, 9.793], [6.785, 9.603, 16.955], [9.092, 10.255, 14.693], [0.992, 1.944, 18.532], [7.156, 6.063, 12.062], [7.145, 1.598, 16.782], [0.494, 1.868, 13.652], [3.622, 5.24, 15.248], [0.673, 2.626, 11.855], [10.425, 3.726, 14.777], [0.46, 0.812, 15.099], [7.066, 4.167, 17.273], [7.292, 0.235, 15.228], [10.19, 4.582, 9.384], [0.784, 7.066, 17.7], [6.908, 1.564, 13.963]]}, "structure_after_r2SCAN": {"cell_angstrom": [10.5, 10.5, 28.0], "elements": "O Si O O O Si Si Si Si O O Si O O O O Si O O O O O O Si O Si O O O O O Si O O O O Si O O Si O O Si O Si Si O O O Si Si Si Si O Si Si O Si O O O Si Si O O O O O O O O O O Hf O O O Hf Hf Hf O O O Hf O O O O Hf Hf Hf Hf O Hf Hf O O O O O Hf Hf O O O Hf Hf Hf O O O O O O O Hf O O O O O O O Hf O O Hf Hf Hf O O Hf O O O O Hf O O O O O O Hf Li O O O Li O O Li Li Li Ta O Ta Li O O", "tags": "1001110111111100000110001101011101111010101110000101000111010000011100012222111221212111111121221122212122212222111211122112121221112211221122121111111111111111", "positions_angstrom": [[2.979, 10.316, 11.917], [4.524, 10.298, 5.747], [1.972, 4.996, 6.293], [3.195, 0.272, 9.387], [0.264, 4.383, 11.16], [3.363, 2.542, 15.07], [3.104, 3.962, 6.863], [8.778, 6.383, 14.251], [4.033, 10.754, 13.071], [0.747, 8.889, 10.098], [5.864, 7.473, 11.797], [10.364, 10.11, 10.772], [1.004, 9.819, 14.425], [5.391, 0.76, 12.321], [4.598, 0.019, 7.385], [3.506, 0.895, 5.084], [0.924, 6.164, 6.758], [7.426, 4.479, 6.14], [9.435, 8.549, 8.457], [9.207, 5.829, 12.737], [4.208, 9.48, 13.983], [1.912, 10.171, 6.688], [0.801, 6.593, 8.327], [9.848, 1.529, 6.091], [7.244, 6.795, 13.976], [4.875, 7.505, 10.535], [3.828, 8.836, 5.523], [9.895, 9.62, 12.264], [4.62, 3.964, 6.196], [5.056, 3.233, 12.791], [4.76, 4.094, 10.454], [10.506, 7.673, 9.295], [3.237, 8.404, 8.041], [3.323, 1.525, 13.818], [3.773, 6.728, 13.678], [2.953, 4.726, 12.214], [2.55, 0.814, 10.748], [7.57, 10.186, 7.34], [7.204, 2.593, 11.294], [2.565, 8.672, 6.567], [9.054, 5.145, 15.228], [9.697, 3.078, 6.498], [6.292, 2.141, 12.475], [3.374, 7.162, 11.083], [2.858, 6.346, 12.407], [2.15, 1.126, 5.966], [9.974, 0.565, 7.404], [9.91, 5.659, 6.374], [6.497, 2.114, 6.727], [3.915, 3.561, 11.697], [7.138, 0.727, 6.156], [10.071, 9.29, 13.865], [8.919, 4.444, 6.846], [8.658, 4.427, 8.464], [4.135, 9.626, 8.67], [4.763, 4.868, 9.078], [5.079, 8.944, 9.765], [10.489, 5.826, 11.729], [6.092, 4.233, 8.342], [0.902, 0.882, 10.762], [2.488, 2.455, 6.862], [8.942, 10.105, 8.222], [6.124, 3.7, 6.799], [1.508, 7.546, 6.084], [8.492, 1.073, 5.312], [5.131, 6.41, 9.343], [9.092, 0.05, 9.816], [9.894, 6.715, 10.448], [3.309, 4.565, 8.328], [6.03, 0.002, 5.211], [0.724, 1.404, 5.234], [2.942, 2.356, 11.136], [3.814, 3.484, 21.06], [5.564, 4.6, 21.341], [0.317, 6.01, 20.859], [5.557, 5.971, 22.81], [2.068, 10.221, 19.152], [7.414, 0.79, 18.604], [7.378, 6.036, 18.778], [7.317, 2.017, 22.45], [7.315, 0.761, 20.869], [8.987, 2.131, 18.498], [2.063, 0.721, 22.822], [5.545, 3.413, 17.411], [7.311, 8.734, 21.052], [5.549, 10.042, 19.208], [3.665, 2.755, 18.127], [8.897, 7.166, 18.412], [2.006, 9.23, 17.387], [3.995, 0.936, 18.81], [10.607, 6.182, 18.68], [2.133, 3.843, 17.34], [3.802, 6.011, 20.859], [8.971, 3.717, 17.117], [9.068, 4.599, 21.344], [9.061, 5.974, 22.811], [4.826, 2.569, 15.726], [2.688, 4.016, 15.188], [9.069, 0.722, 22.821], [5.564, 0.722, 22.824], [5.562, 9.852, 21.351], [4.016, 6.155, 18.745], [3.811, 0.76, 20.867], [3.514, 7.914, 17.94], [0.316, 3.484, 21.062], [3.808, 7.262, 22.445], [2.065, 4.602, 21.348], [10.626, 0.952, 18.778], [0.316, 0.762, 20.863], [0.31, 8.736, 21.054], [5.568, 3.164, 22.87], [2.057, 8.414, 22.874], [9.035, 4.716, 19.182], [5.346, 7.607, 15.847], [5.804, 2.011, 18.863], [3.816, 2.015, 22.45], [5.842, 7.311, 18.632], [5.543, 4.781, 19.243], [0.49, 10.557, 17.003], [2.067, 3.164, 22.878], [5.562, 8.412, 22.872], [9.627, 7.828, 14.365], [9.785, 2.4, 15.813], [7.309, 7.265, 22.44], [0.27, 4.771, 17.221], [7.307, 6.01, 20.855], [5.509, 7.955, 13.931], [9.062, 9.852, 21.347], [0.316, 2.013, 22.451], [2.159, 1.829, 16.008], [1.238, 6.594, 12.466], [5.342, 8.816, 17.373], [7.318, 3.485, 21.057], [9.058, 8.414, 22.871], [6.703, 9.709, 14.393], [2.146, 5.179, 19.054], [2.06, 9.852, 21.348], [3.81, 8.735, 21.06], [3.863, 10.297, 17.136], [4.039, 5.045, 17.111], [2.061, 5.972, 22.821], [9.066, 3.165, 22.877], [9.01, 10.17, 19.265], [0.31, 7.266, 22.444], [7.55, 3.452, 9.703], [6.994, 10.091, 16.963], [9.23, 10.512, 14.701], [1.187, 2.529, 18.491], [7.356, 6.385, 12.089], [7.253, 2.087, 16.701], [0.532, 2.119, 13.555], [3.793, 5.606, 15.248], [0.838, 2.759, 11.773], [9.803, 3.612, 14.19], [0.572, 1.18, 15.093], [7.19, 4.701, 17.234], [7.458, 0.618, 15.228], [10.132, 4.706, 9.458], [0.971, 7.656, 17.734], [7.116, 1.92, 13.905]]}, "run_times": ["melt and quench of 2 cells with the learned potential PET-MAD, 64 runs (160 atoms): 2,686 to 5,239 s each on 4 vCPUs (AMD EPYC, Intel Xeon).", "r²SCAN relaxation, 127 runs (160 atoms): 99 to 911 s each on 16 vCPUs (AMD EPYC, Intel Xeon).", "HSE06 single point, 3 runs (160 atoms): 622 to 738 s each on 16 vCPUs (Intel Xeon)."]}